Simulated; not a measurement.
{"formula": "Ag4PbP10", "space_group": "R3m", "property": "Bader charges", "method": {"name": "r²SCAN, with Bader's analysis of the density", "program": "our DFT code", "known_error": "In our tests on over 100 crystals, our DFT code's and VASP's mean charges of an element differed by 0.01 e in the median, and by about 0.3 e at most, in perchlorates, where our DFT code's match a calculation with all the electrons."}, "notes": ["Sites are numbered by element in the order of the structure's list, and are given only where an element's atoms differ by 0.05 e or more.", "A Bader charge is not an oxidation state: in a salt it's usually smaller, and in an alloy it also counts how the atoms share the space.", "Our own script averages the atoms' charges, and gives any maximum of the density on a bond between two like atoms of a non-metal or metalloid to those atoms.", "The values leave out spin–orbit coupling."], "caution": "The crystal's structure or ground state is in some doubt; see the notes after the results.", "structure": {"cell": {"a": 7.629, "c": 18.952}, "sites": [["Ag", "3a", 0, 0, 0], ["Ag", "9b", 0.1618, 0.8382, 0.2113], ["Pb", "3a", 0, 0, 0.4273], ["P", "3a", 0, 0, 0.8679], ["P", "9b", 0.1548, 0.8452, 0.8287], ["P", "9b", 0.1568, 0.8432, 0.7134], ["P", "9b", 0.1779, 0.8221, 0.34]], "relaxed_in": "r²SCAN", "starting_structure": "a calculated one, made by putting other elements into a structure from the Materials Project or the Crystallography Open Database and relaxing it with the learned potential PET-OMat"}, "values": {"mean_charges_e": {"Ag": 0.16, "Pb": 0.71, "P": -0.14}, "charges_of_unlike_sites_e": {"Ag1": 0.21, "Ag2": 0.15, "P1": -0.05, "P2": -0.16, "P3": -0.07, "P4": -0.21}, "mean_basin_volumes_Å3": {"Ag": 23.0, "Pb": 26.9, "P": 20.0}}, "ground_state": {"method": "r²SCAN", "program": "our DFT code", "energy_above_hull_meV_per_atom": 0, "magnetic_order": "none"}, "notes_on_the_results": {"notes": ["The remaining notes are on the crystal's structure and ground state.", "In r²SCAN, a gap as narrow as this crystal's is often half the real one, or less."]}, "run_times": {"this_property": ["Our DFT code, r²SCAN single point with Bader charges (15 atoms, 5×5×5 k-mesh): 42 s on 4 vCPUs (Intel Xeon)."]}}